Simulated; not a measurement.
{"formula": "Hf3ZrS8", "space_group": "R-3m", "property": "Seebeck coefficient against doping and temperature", "of": {"carriers": "holes"}, "method": {"name": "Boltzmann equation at a constant relaxation time, on r²SCAN's bands with spin–orbit coupling and without rVV10", "program": "The DFT code and BoltzTraP2 26.3.1", "known_error": "In our only tests with gaps over 1 eV in r²SCAN, on three oxides and TiCoSb, whose gaps reach 2.2 eV, it fell short of all 14 measured coefficients, typically by a third."}, "notes": ["BoltzTraP2 interpolated the bands from 234 k-points that symmetry leaves distinct, and misses further points near the edges by about 2 meV.", "Each mass is that of one parabolic band with as many holes and the same conductivity or Seebeck coefficient. Those are of the holes alone, and count the undoped crystal's own among them.", "The values without an axis are for grains of all orientations side by side.", "While one sign of carrier conducts, the coefficient depends on how the relaxation time changes with energy, and not on its length. The second set of values has scattering in proportion to the density of states, which in doped crystals missed measurements by more, nearly always falling short, and sometimes had the wrong sign.", "The highest power factor is sought among the dopings of 10¹⁷ to 10²¹ per cm³ that give the coefficient the carriers' own sign, and leave the Fermi level within 0.5 eV of the gap.", "Doping only moves the Fermi level in the static crystal's bands, which is crude at 10²¹ per cm³. Phonon drag and polarons are left out, and whether the crystal can be so doped or so heated isn't calculated.", "The remaining notes are on the crystal's structure and ground state.", "The gap in r²SCAN+rVV10 is typically 20 to 30% too narrow, by our tests."], "caution": "Some of these results are doubtful; see the notes after them.", "structure": {"cell": {"a": 7.289, "c": 18.011}, "sites": [["Hf", "9d", 0.5, 0, 0.5], ["Zr", "3b", 0, 0, 0.5], ["S", "6c", 0, 0, 0.2463], ["S", "18h", 0.1653, 0.8347, 0.0868]], "relaxed_in": "r²SCAN+rVV10", "starting_structure": "a calculated one from the Alexandria database"}, "values": {"net_doping_per_cm3": [1e+18, 1e+19, 1e+20, 1e+21], "seebeck_coefficient_microvolt_per_K": {"300 K": [612, 413, 216, 58], "600 K": [682, 484, 287, 109], "900 K": [671, 529, 332, 146]}, "seebeck_coefficient_with_scattering_by_density_of_states_microvolt_per_K": {"300 K": [602, 403, 206, 36], "600 K": [659, 460, 262, 77], "900 K": [610, 496, 298, 109]}, "seebeck_coefficient_by_axis_microvolt_per_K": {"a": {"300 K": [644, 446, 250, 79], "600 K": [724, 526, 328, 137], "900 K": [673, 567, 370, 173]}, "c": {"300 K": [598, 400, 201, 35], "600 K": [654, 456, 257, 74], "900 K": [669, 492, 294, 107]}}, "conductivity_over_relaxation_time_1e18_per_ohm_m_s": {"300 K": [0.03, 0.3, 3.0, 30], "600 K": [0.03, 0.3, 3.0, 29], "900 K": [0.031, 0.29, 2.9, 29]}, "conductivity_over_relaxation_time_by_axis_1e18_per_ohm_m_s": {"a": {"300 K": [0.014, 0.14, 1.4, 23], "600 K": [0.018, 0.18, 1.9, 25], "900 K": [0.023, 0.22, 2.2, 26]}, "c": {"300 K": [0.064, 0.64, 6.2, 43], "600 K": [0.054, 0.53, 5.2, 39], "900 K": [0.046, 0.45, 4.4, 35]}}, "undoped_seebeck_coefficient_microvolt_per_K": {"600 K": -243, "900 K": -162}, "undoped_seebeck_coefficient_with_scattering_by_density_of_states_microvolt_per_K": {"600 K": -543, "900 K": -312}, "undoped_seebeck_coefficient_by_axis_microvolt_per_K": {"a": {"600 K": -593, "900 K": -350}, "c": {"600 K": 388, "900 K": 246}}, "undoped_conductivity_over_relaxation_time_1e18_per_ohm_m_s": {"600 K": 0.00013, "900 K": 0.011}, "undoped_conductivity_over_relaxation_time_by_axis_1e18_per_ohm_m_s": {"a": {"600 K": 0.00012, "900 K": 0.011}, "c": {"600 K": 0.00014, "900 K": 0.011}}, "undoped_carriers_of_each_sign_per_cm3": {"600 K": 1700000000000000.0, "900 K": 1.5e+17}, "fermi_level_below_the_valence_band_top_eV": {"300 K": [-0.13, -0.07, 0.0, 0.15], "600 K": [-0.3, -0.18, -0.05, 0.14], "900 K": [-0.48, -0.31, -0.12, 0.11]}, "conductivity_mass_in_electron_masses": {"300 K": [0.93, 0.93, 0.93, 0.95], "600 K": [0.94, 0.94, 0.94, 0.96], "900 K": [0.96, 0.96, 0.96, 0.98]}, "seebeck_mass_in_electron_masses": {"300 K": [2.5, 2.5, 2.4, 2.0], "600 K": [2.2, 2.2, 2.1, 2.0], "900 K": [2.1, 2.1, 2.0, 2.0]}, "highest_power_factor_over_relaxation_time_1e10_W_per_m_K2_s": {"300 K": 15, "600 K": 36, "900 K": 62}, "doping_at_that_power_factor_per_cm3": {"300 K": 2e+20, "600 K": 6e+20, "900 K": 1e+21}, "seebeck_coefficient_at_that_power_factor_microvolt_per_K": {"300 K": 162, "600 K": 145, "900 K": 149}, "gap_of_these_bands_eV": 1.2}, "ground_state": {"method": "r²SCAN+rVV10", "program": "dft", "energy_above_hull_meV_per_atom": 8, "magnetic_order": "none"}, "notes_on_the_results": {"notes": ["The undoped crystal's own electrons and holes change the coefficient by 10 μV/K or more up to 10¹⁸ per cm³ at 900 K, and the second set's often at heavier doping and lower temperature too. Those values hang on the gap, and on giving electrons and holes the same relaxation time. r²SCAN usually makes a gap too narrow. HSE06 gives these bands a gap of 1.69 eV.", "The bands have a gap of 1.20 eV, against a gap of 1.21 eV without spin–orbit coupling.", "Within 0.3 eV of their top, the valence bands have maxima at a point near k = (0.12, 0.12, 0) (one valley), at Γ (one valley, 0.03 eV lower) and at Γ (one valley, 0.19 eV lower). Here k is in the reciprocal axes of the conventional cell. Valleys with a barrier of under 15 meV between them count as one.", "The undoped values hang on the gap, and the coefficient above all on the assumption that electrons and holes have the same relaxation time. At 600 K they hold only for a perfect crystal, since a real one's defects can outnumber so few carriers. At 600 K the coefficient can be tens of μV/K off, since the sums count no state over 18 kT from the Fermi level. At 300 K the gap is too wide for the sums to give them."]}, "run_times": {"this_property": ["r²SCAN single point, 2 runs (12 atoms): 9 s (50 k-points) and 12 s (5×5×5 k-mesh) on 4 vCPUs (AMD EPYC).", "r²SCAN single point with band energies, 2 runs (12 atoms, 50 k-points): 11 s (bands at 11 k-points) and 16 s (bands at 33 k-points) on 4 vCPUs (AMD EPYC).", "r²SCAN+SOC single point with band energies, 3 runs (12 atoms, 50 k-points): from 7 s (bands at 19 k-points) to 52 s (bands at 102 k-points) on 16 vCPUs, summing to 1.7 min.", "BoltzTraP2, band interpolation and Boltzmann transport (12 atoms, 11 bands, 234 irreducible k-points): 3 s on 4 vCPUs (AMD EPYC).", "BoltzTraP2, band interpolation and search for valleys (12 atoms, 11 bands, 234 irreducible k-points): 3 s on 4 vCPUs (AMD EPYC).", "Together these used 30 vCPU-minutes."]}}